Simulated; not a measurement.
{"formula": "Ni5PtSe8", "space_group": "F-43m", "property": "electric field gradients and quadrupole couplings", "method": {"name": "r²SCAN", "program": "our DFT code", "known_error": "In our tests on 74 crystals, none a known magnet or with a U, 83 quadrupole couplings lay typically 10% from the measured ones, but small ones can be far off, and in four salts with nearly degenerate d orbitals Fe's Mössbauer splittings were mostly 1.6 to 3 times too large."}, "notes": ["The gradients are for atoms at rest. Vzz is the tensor's principal value of largest size. A coupling is the size of eQVzz/h, for the isotope's tabulated quadrupole moment Q (Stone, IAEA, INDC(NDS)-0833, 2021). A site's number counts its element's sites in the structure's order.", "Spin–orbit coupling is left out, which can move the gradients at and beside Pt. In our tests it moved some heavy elements' by next to nothing, and Bi's in Bi₂Se₃ by over half.", "The gradients are those of the magnetic state, whose order, uneven filling of the orbitals or slight distortion can give a site a gradient or an asymmetry that the structure's symmetry forbids. Where it makes a site's atoms differ, the largest is given. An NQR line leaves out the hyperfine field of that order, which would split it.", "The remaining notes are on the crystal's structure and ground state.", "Without a U, r²SCAN can turn an insulating sulfide or selenide with moments into a metal, as r²SCAN did GaV₄S₈ in our tests, though most such metals had no gap in HSE06 either."], "caution": "Some of these results are doubtful; see the notes after them.", "values": {"sites": {"Ni1": {"Vzz_1e21_V_per_m2": 0.0}, "Ni2": {"Vzz_1e21_V_per_m2": -1.82, "asymmetry": 0.0, "Vzz_axis": "along ⟨111⟩", "isotope": "61Ni", "quadrupole_coupling_size_MHz": 7.13, "highest_NQR_line_MHz": 3.57}, "Pt": {"Vzz_1e21_V_per_m2": 0.0}, "Se1": {"Vzz_1e21_V_per_m2": 7.94, "asymmetry": 0.0}, "Se2": {"Vzz_1e21_V_per_m2": 1.53, "asymmetry": 0.0}}}, "structure": {"cell": {"a": 10.038}, "sites": [["Ni", "4a", 0, 0, 0], ["Ni", "16e", 0.626, 0.626, 0.626], ["Pt", "4c", 0.25, 0.25, 0.25], ["Se", "16e", 0.3884, 0.3884, 0.3884], ["Se", "16e", 0.8667, 0.8667, 0.8667]], "relaxed_in": "r²SCAN", "starting_structure": "a calculated one from the Alexandria database"}, "ground_state": {"method": "r²SCAN", "program": "our DFT code", "energy_above_hull_meV_per_atom": 41, "magnetic_order": "ferrimagnetic"}, "notes_on_the_results": {"notes": ["By Löwdin's projections, Ni2's d orbitals hold 8.70 electrons, and dxy + dx²−y² − (dxz + dyz)/2 − dz² is −0.02, with z along the axis of Vzz. These counts move charge from anions to cations, so they compare only between sites with like neighbours, and to about 0.03 electron. A positive imbalance makes Vzz more positive, but uneven p orbitals, which aren't counted, often outweigh it.", "The gradient at Ni2 is less sure than the known error says. In our repeats of gradients over 0.3 × 10²¹ V/m² that passed our other checks, our DFT code's and VASP's sizes differed by over a quarter at 17 of 48 sites of Ni and 12 of 44 of Ir, against 4% of all others.", "At Se1 and Se2, a coarser mesh of k-points may change the gradient by up to a quarter, or by 0.04 × 10²¹ V/m² where it is small.", "The remaining notes are on the crystal's structure and ground state.", "DFT often gives a metal weak moments that the real one lacks, so this one's may not be real."]}, "run_times": {"this_property": ["Our DFT code, r²SCAN single point with electric field gradients (14 atoms, 9×9×9 k-mesh, spin-polarised): 1.8 min on 16 vCPUs (Intel Xeon).", "Our DFT code, r²SCAN single point with electric field gradients (14 atoms, 7×7×7 k-mesh, spin-polarised): 95 s on 4 vCPUs (AMD EPYC).", "Our DFT code, r²SCAN single point (14 atoms, 7×7×7 k-mesh, spin-polarised): 5.3 min on 4 vCPUs (Intel Xeon).", "Together these used 56 vCPU-minutes."]}}